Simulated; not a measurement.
{"formula": "LaMgPdSn2", "space_group": "I-4m2", "property": "electric field gradients and quadrupole couplings", "method": {"name": "r²SCAN", "program": "our DFT code", "known_error": "In our tests on 74 crystals, 83 quadrupole couplings of various elements lay typically 10% from the measured ones, and within 25% four times in five, though small ones can be far off."}, "notes": ["The gradients are for atoms at rest. Vzz is the tensor's principal value of largest size. A coupling is the size of eQVzz/h, for the isotope's tabulated quadrupole moment Q (Stone, IAEA, INDC(NDS)-0833, 2021).", "Spin–orbit coupling is left out, which can move the gradients at and beside Sn. In our tests it moved some heavy elements' by next to nothing, and Bi's in Bi₂Se₃ by over half.", "The gradient at Pd is what is left of large parts that cancel. In our repeats of gradients over 0.3 × 10²¹ V/m² that passed our other checks, our DFT code's and VASP's sizes differed by over a quarter at 3 of 36 sites of Pd and 12 of 55 of Pt."], "caution": "Some of these results are doubtful; see the notes after them.", "structure": {"cell": {"a": 4.477, "c": 12.032}, "sites": [["La", "2a", 0, 0, 0], ["Mg", "2c", 0, 0.5, 0.25], ["Pd", "2d", 0, 0.5, 0.75], ["Sn", "4e", 0, 0, 0.3833]], "relaxed_in": "r²SCAN", "starting_structure": "a calculated one from the Alexandria database"}, "values": {"sites": {"La": {"Vzz_1e21_V_per_m2": 3.5, "asymmetry": 0.0, "Vzz_axis": "along c", "isotope": "139La", "quadrupole_coupling_size_MHz": 17.4, "highest_NQR_line_MHz": 3.73}, "Mg": {"Vzz_1e21_V_per_m2": -0.47, "asymmetry": 0.0, "isotope": "25Mg", "quadrupole_coupling_size_MHz": 2.28, "highest_NQR_line_MHz": 0.684}, "Pd": {"Vzz_1e21_V_per_m2": -1.44, "asymmetry": 0.0, "isotope": "105Pd", "quadrupole_coupling_size_MHz": 23.0, "highest_NQR_line_MHz": 6.9}, "Sn": {"Vzz_1e21_V_per_m2": 11.7, "asymmetry": 0.62}}}, "ground_state": {"method": "r²SCAN", "program": "our DFT code", "energy_above_hull_meV_per_atom": 23, "magnetic_order": "none"}, "notes_on_the_results": {"notes": ["At Mg, Pd and Sn, a coarser mesh of k-points may change the gradient by up to a quarter, or by 0.04 × 10²¹ V/m² where it is small."]}, "run_times": {"this_property": ["Our DFT code, r²SCAN single point with electric field gradients (5 atoms, 3,888 k-points): 15 s on 16 vCPUs (AMD EPYC).", "Our DFT code, r²SCAN single point with electric field gradients (5 atoms, 1,600 k-points): 28 s on 4 vCPUs (AMD EPYC).", "Together these used 5.9 vCPU-minutes."]}}